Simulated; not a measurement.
{"formula": "Ag2CdSnS4", "space_group": "Pc", "property": "point defect", "of": {"defect": "Sn on Cd's site"}, "method": {"name": "HSE06 supercell at one k-point, with the atoms held where r²SCAN+rVV10 left them after a search in PBEsol, and corrected for its size", "program": "VASP 6.6.1, with our DFT code for the band gap and the permittivities, and pydefect 0.10.1 for the correction"}, "notes": ["Charges from +2 to 0 were calculated, in a supercell of 48 atoms whose images lie 9.7 Å apart. There, at one mean-value k-point, away from Γ, VASP relaxed eleven defect structures with PBEsol, and then, with r²SCAN+rVV10, the best at each charge that the defect held. A relaxation stops, often at its first step in the second functional, once it is predicted to gain under 4 meV more in the first or 8 meV in the second, and that gain is counted. One that runs out of steps may have up to 50 meV left. The size correction (after Kumagai and Oba) uses a static permittivity of 9.1 to 9.5 by axis.", "Only the nearest neighbours are listed, so longer bonds may be left out.", "The remaining notes are on the crystal's structure and ground state.", "r²SCAN+rVV10 puts Cu's and Ag's filled d levels too high, so such a compound's gap is typically 0.6 to 1.1 eV too narrow, and can close."], "caution": "Some of these results are doubtful; see the notes after them.", "structure": {"cell": {"a": 6.73, "b": 7.037, "c": 10.608, "beta": 129.5}, "sites": [["Ag", "2a", 0, 0.1566, 0], ["Ag", "2a", 0.2629, 0.3293, 0.7515], ["Cd", "2a", 0.7474, 0.324, 0.2448], ["Sn", "2a", 0.4981, 0.1742, 0.4981], ["S", "2a", 0.1353, 0.3306, 0.2552], ["S", "2a", 0.3736, 0.1474, 0.9961], ["S", "2a", 0.6271, 0.3324, 0.7421], ["S", "2a", 0.8579, 0.1781, 0.5]], "relaxed_in": "r²SCAN+rVV10", "starting_structure": "a calculated one from the Open Quantum Materials Database"}, "values": {"host_band_gap_eV": 1.58, "stable_charges": [2, 0], "further_charges_may_be_stable": true, "transition_levels": [{"charges": "+2/0", "above_valence_band_eV": 0.87, "below_conduction_band_eV": 0.72}]}, "ground_state": {"method": "r²SCAN+rVV10", "program": "our DFT code", "energy_above_hull_meV_per_atom": 6, "magnetic_order": "none"}, "notes_on_the_results": {"notes": ["VASP then ran HSE06 on three of the defect's structures and on the perfect cell, with the atoms held. Those are the states that were stable in r²SCAN or might become so, and the hybrid hasn't tested any other charge. The valence-band top is the perfect cell's highest level, moved by r²SCAN's step from its k-point to the true top, and the gap of 1.6 eV is HSE06's by our DFT code. These values leave out spin–orbit coupling, which narrows the ground state's gap by 0.02 eV.", "As the Fermi level rises through the gap, the defect's charge goes from +2 to 0. (+2/0) lies 0.87 eV above the valence-band top and 0.72 eV below the conduction-band bottom. It takes more than one electron at once, but there the charge +1 lies 0.02 eV higher, so near that a negative U isn't shown. No negative state was found to be stable in the gap.", "Counting from the valence-band top, the study from r²SCAN+rVV10's energies, in the same gap, has (+2/0) at 0.78 eV.", "At a charge of +2, it has 4 S at 2.44 Å, where Cd had 4 S at 2.53 Å. At a charge of 0, it has 4 S at 2.68 to 2.78 Å and 1 Ag at 3.24 Å, where Cd had 4 S at 2.53 Å, and lies 0.6 Å off the site.", "No run was made at a negative charge, since the search stops where PBEsol shows no level of the defect's own for more electrons, so such a state isn't ruled out."], "on_the_method": {"known_error": "This sort of defect wasn't checked systematically, but donors' levels deeper than 0.1 eV were 0.3 eV from measured ones on average, and anion vacancies' 0.5 eV."}}, "run_times": {"this_property": ["Our DFT code, r²SCAN single point (16 atoms, 36 k-points): 19 s on 4 vCPUs (AMD EPYC).", "Our DFT code, r²SCAN single point (16 atoms, 96 k-points): 12 s on 16 vCPUs (AMD EPYC).", "Our DFT code, r²SCAN single point with band energies (16 atoms, 72 k-points, bands at 127 k-points): 30 s on 16 vCPUs (AMD EPYC).", "Our DFT code, r²SCAN single point with band energies, 2 runs (16 atoms): 30 s (54 k-points, bands at 4 k-points) and 36 s (72 k-points, bands at 5 k-points) on 4 vCPUs (AMD EPYC).", "Our DFT code, HSE06 single point (16 atoms, 54 k-points): 2.7 min on 32 vCPUs (AMD EPYC).", "Our DFT code, r²SCAN DFPT Γ-point phonons, permittivity and Born charges with their ground state (16 atoms, 72 k-points, 294-point k-mesh for the density and further k-points of its own for the field's response): 7.8 min on 16 vCPUs (AMD EPYC).", "pydefect, finite-size charge corrections, 16 runs: 2 to 3 s each on 4 vCPUs (AMD EPYC), summing to 37 s.", "Its runs, timed or not, include those on the perfect crystal, and the semilocal search for the defect's structures."]}}